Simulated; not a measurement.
{"formula": "Ac4CuO7", "space_group": "C2/m", "property": "relaxed structure and formation energy", "method": {"name": "r²SCAN", "program": "dft", "known_error": "On oxides and halides in our tests, it missed measured formation enthalpies by 0.07 eV per atom and volumes by 1% on average."}, "notes": ["A learned potential took the relaxation's first steps, and DFT finished it. No distortion of lower symmetry was looked for, except any that an order of spins or orbitals brings, so the crystal may be unstable against one.", "The values with spin–orbit coupling rest on a further run, with no atom moved and the spins started along c. All the others leave it out.", "The hull is built from a list of measured and predicted phases of these elements, in the same method. Most of those were relaxed by a learned potential and then loosely by DFT, which in a few left the potential's cell as it was.", "In our tests the cohesive energies of 22 transition metals missed by 0.4 eV per atom on average, and a compound carries its elements' errors in proportion.", "A label such as Ac1 counts that element's sites, in the structure's order.", "The formation energy is relative to fcc Cu, fcc Ac and O₂ molecules.", "Our list of phases has no other structure of this formula, so none was compared.", "Actinium has no stable isotope, so this crystal is radioactive.", "Its gap is called direct or indirect in the zone of the magnetic cell, which is twice as large as the crystal's primitive cell and folds its bands.", "r²SCAN can choose the wrong magnetic order, or give one to a crystal that really has none."], "caution": "Some of these results are doubtful; see the notes after them.", "values": {"formation_energy_eV_per_atom": -3.15, "energy_above_hull_meV_per_atom": 0, "cohesive_energy_eV_per_atom": 6.31, "band_gap_eV": 0.96, "gap_is_direct": false, "least_direct_gap_eV": 1.07, "density_g_per_cm3": 8.94, "volume_Å3_per_atom": 16.77, "magnetic_order": "antiferromagnetic", "kind_of_order_is_decided_in_this_method": true, "net_moment_μB_per_formula_unit": 0.0, "formation_energy_with_spin_orbit_eV_per_atom": -3.146, "band_gap_with_spin_orbit_eV": 0.95, "dimensions_of_bonding": 3, "is_polar": false, "nearest_neighbours_Å": {"Cu–O": 1.9, "Ac–O": 2.36}, "neighbours": {"Cu": "4 O (2 at 1.90 and 2 at 2.09 Å) [CuO₄ square]", "Ac1": "7 O at 2.36 to 2.80 Å [1 more O at 3.39 Å]", "Ac2": "8 O at 2.49 to 2.95 Å [AcO₈ cube]", "O1": "2 Cu at 2.09 Å (180° apart) and 4 Ac (2 at 2.61 and 2 at 2.95 Å)", "O2": "1 Cu at 1.90 Å and 5 Ac (1 at 2.78, 2 at 2.80 and 2 at 2.87 Å)", "O3": "4 Ac (1 at 2.36, 2 at 2.49 and 1 at 2.57 Å)", "O4": "4 Ac (2 at 2.45, 1 at 2.52 and 1 at 2.64 Å)"}, "shortest_distances_of_other_pairs_Å": {"Cu–Ac": 3.34, "Ac–Ac": 3.63}, "lowest_mixture_of_other_formulas": [{"formula": "Ac2CuO4", "space_group": "I4/mmm", "share_of_atoms": 0.583, "formation_energy_eV_per_atom": -2.829, "structure_is_from": "our own calculations"}, {"formula": "Ac2O3", "space_group": "P-3m1", "share_of_atoms": 0.417, "formation_energy_eV_per_atom": -3.6, "structure_is_from": "the Materials Project"}], "energy_above_that_mixture_meV_per_atom": 0}, "structure": {"cell": {"a": 13.856, "b": 4.175, "c": 9.493, "beta": 132.86}, "sites": [["Cu", "2a", 0, 0, 0], ["Ac", "4i", 0.2577, 0, 0.8513], ["Ac", "4i", 0.418, 0, 0.6209], ["O", "2b", 0, 0.5, 0], ["O", "4i", 0.0795, 0, 0.8974], ["O", "4i", 0.2055, 0, 0.5572], ["O", "4i", 0.3665, 0, 0.2968]], "relaxed_in": "r²SCAN", "before_relaxation": {"source": "a calculated one from the Alexandria database", "space_group": "C2/m", "cell": {"a": 13.844, "b": 4.199, "c": 9.553, "beta": 132.75}, "sites": [["Cu", "2a", 0, 0, 0], ["Ac", "4i", 0.2568, 0, 0.8493], ["Ac", "4i", 0.4175, 0, 0.6192], ["O", "2b", 0, 0.5, 0], ["O", "4i", 0.081, 0, 0.8977], ["O", "4i", 0.2046, 0, 0.556], ["O", "4i", 0.3668, 0, 0.2987]]}}, "notes_on_the_results": {"notes": ["Through its 4 O, Cu shares edges with 8 Ac, and corners with 2 Cu (Cu–O–Cu 180°) and 2 Ac. Through its 7 O, Ac1 shares a face with 1 Ac, edges with 2 Cu and 9 Ac, and corners with 1 Cu and 3 Ac. Through its 8 O, Ac2 shares a face with 1 Ac, edges with 2 Cu and 10 Ac, and corners with 3 Ac.", "Without a U, the gap in r²SCAN of a compound with moments on an open d shell can be several times too narrow."]}, "run_times": {"relaxation_and_ground_state": ["The learned potential PET-MAD, first guess at the structure, which DFT may not use (12 atoms): 19 s on 4 vCPUs (Intel Xeon).", "r²SCAN single point, 9 runs (12 atoms): from 32 s (120 k-points, light settings) to 82 s (81 k-points, spin-polarised, light settings) on 4 vCPUs (Intel Xeon), summing to 8.4 min.", "r²SCAN single point, 8 runs: from 19 s (24 atoms, 60 k-points, spin-polarised, light settings) to 4.6 min (24 atoms, 100 k-points, spin-polarised) on 16 vCPUs, summing to 11 min.", "r²SCAN relaxation, 4 runs: from 40 s (12 atoms, 192 k-points, 6 steps) to 3.6 min (24 atoms, 48 k-points, spin-polarised, 6 steps) on 16 vCPUs, summing to 8.1 min.", "r²SCAN relaxation (24 atoms, 48 k-points, spin-polarised, 6 steps): 7.7 min on 32 vCPUs (Intel Xeon).", "r²SCAN single point with band energies, 3 runs (24 atoms, spin-polarised): from 58 s (18 k-points, bands at 12 k-points) to 84 s (100 k-points, bands at 29 k-points) on 16 vCPUs, summing to 3.5 min.", "r²SCAN+SOC single point with band energies (24 atoms, 18 k-points, bands at 12 k-points): 4.5 min on 16 vCPUs (AMD EPYC).", "Together these used 12 vCPU-hours."]}}